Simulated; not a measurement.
{"formula": "PtSn", "space_group": "P6_3/mmc", "property": "electric field gradients and quadrupole couplings", "method": {"name": "r²SCAN", "program": "dft", "known_error": "In our tests on 74 crystals, 83 quadrupole couplings of various elements lay typically 10% from the measured ones, and within 25% four times in five, though small ones can be far off."}, "notes": ["The gradients are for atoms at rest. Vzz is the tensor's principal value of largest size.", "Spin–orbit coupling is left out, which can move the gradients at and beside Pt and Sn. In our tests it moved some heavy elements' by next to nothing, and Bi's in Bi₂Se₃ by over half."], "values": {"sites": {"Pt": {"Vzz_1e21_V_per_m2": null}, "Sn": {"Vzz_1e21_V_per_m2": 5.97, "asymmetry": 0.0, "Vzz_axis": "along c"}}}, "structure": {"cell": {"a": 4.138, "c": 5.475}, "sites": [["Pt", "2a", 0, 0, 0], ["Sn", "2c", "1/3", "2/3", 0.25]], "relaxed_in": "r²SCAN", "starting_structure": "a measured one from the Crystallography Open Database"}, "ground_state": {"method": "r²SCAN", "program": "dft", "energy_above_hull_meV_per_atom": 0, "magnetic_order": "none"}, "notes_on_the_results": {"notes": ["In 10²¹ V/m², Vzz comes out as −18.5 (asymmetry 0.00) at Pt. That isn't given as a value, since it's what is left of large parts that cancel, on which our codes have disagreed.", "By Löwdin's projections, Sn's p orbital along the axis of Vzz holds 0.82 electrons, and the two across it 0.88 each on average. These counts move charge from anions to cations, so they compare only between sites with like neighbours, and to about 0.03 electron. So small an imbalance says little about the gradient."]}, "run_times": {"this_property": ["r²SCAN single point with electric field gradients (4 atoms, 15,309 k-points): 14 s on 16 vCPUs (Intel Xeon).", "r²SCAN single point with electric field gradients (4 atoms, 6,000 k-points): 23 s on 4 vCPUs (Intel Xeon).", "r²SCAN single point (4 atoms, 3,072 k-points): 27 s on 4 vCPUs (Intel Xeon).", "Together these used 7.1 vCPU-minutes."]}}